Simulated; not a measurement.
{"material": "amorphous Zn₃₆In₃₂Sn₃₂ oxide", "family": "amorphous oxide semiconductors", "design": {"base": "In", "second": "Sn", "second_percent": 32, "third": "Zn", "third_percent": 36, "fourth": null, "fourth_percent": 0}, "nominal_atomic_percent": {"In": 12.9, "O": 59.68, "Sn": 12.9, "Zn": 14.52}, "method": "One cell of this glass, which learned potentials quenched from the melt and DFT then relaxed. One cell's values scatter about the glass's. Springs kept the hot anions from pairing. So fast a quench leaves more disorder than a real glass has, and the composition may really crystallise or unmix. VASP then calculated the cells in r²SCAN+rVV10 at one k-point, without spin. A cell counts as relaxed if no force is over 0.15 eV/Å. A learned potential proposes how the ions follow a strain or a field, and directions in which it slides are pinned. That can leave one cell's modulus a fifth too high. The moduli are Voigt's averages, an upper bound. Neighbours are counted within 1.32 times the cation's usual distance to its three nearest anions, and their means are over the cations. The mean bond length averages each kind of bond's median. The formation energy is from the elements' crystals and molecules, whose runs had their own cutoff and k-meshes, with no correction. The electrons' responses are plain r²SCAN's. ε∞ is from our DFT code, by perturbation theory on a 3×3×3 mesh, with the cells as VASP had relaxed them. The ions' part of κ is VASP's, with Born charges from a finite field at one k-point. The spectrum is VASP's, of independent electrons on a 3×3×3 mesh, with the empty bands raised by HSE06's shift. Tauc's line is fitted where α is 30,000 to 200,000 per cm, and no gap is given where it ends well below the cells' lowest transitions. The index is at 633 nm, from our DFT code's ε∞, with that spectrum's dispersion.", "check_against_measurements": {"summary": "Against measurements on dense films and bulk glasses of oxides and oxynitrides, this method's mean error, and its root-mean-square error in a change, were: density 1% low and 5% (45 cases); Young's modulus 18% low and 21% (29 cases); index 1% high and 3% (34 cases); dielectric constant κ 3% low and 37% (76 cases); Tauc gap 13% low and 23% (31 cases, and 1 with no value). Over amorphous materials of all sorts, they were 1% high and 2% for 50 bond lengths, and 1% high and 13% for 53 coordination numbers. No formation energy or thermal conductivity was compared. Those cases had ε∞ from VASP's finite field at one k-point, so the index and κ with our DFT code's ε∞ haven't been compared with measurements.", "properties": {"density": {"bar": "met", "least_change_taken_as_resolved": "12%"}, "Young's modulus": {"bar": "missed, with an error in a change of 21% (23% among films), against a bar of 11% and 64% for predicting no change", "least_change_taken_as_resolved": "26%"}, "refractive index": {"bar": "missed, with an error in a change of 4.1% among films, against a bar of 3.5% and 19% for predicting no change", "least_change_taken_as_resolved": "7%"}, "dielectric constant κ": {"bar": "missed, with an error in a change of 37% (45% among films), against a bar of 15% and 90% for predicting no change", "least_change_taken_as_resolved": "57%"}, "mean bond length": {"bar": "missed, with an error in a change of 2.7% among films, against a bar of 2% and 22% for predicting no change", "least_change_taken_as_resolved": "4%"}, "mean coordination number": {"bar": "missed, with an error in a change of 13% (15% among films), against a bar of 10% and 69% for predicting no change", "least_change_taken_as_resolved": "17%"}}}, "atoms_in_the_cell": {"In": 14, "O": 62, "Sn": 13, "Zn": 15}, "density_g_per_cm3": 6.529, "youngs_modulus_gpa": 104.932, "mean_coordination": 5.167, "mean_bond_length_angstrom": 2.087, "formation_energy_ev_per_atom": -1.705, "static_dielectric_constant": 17.176, "refractive_index": 2.18, "bulk_modulus_gpa": 103.102, "shear_modulus_gpa": 39.437, "electronic_dielectric_constant": 4.457, "hse06_gap_between_levels_at_gamma_ev": 2.09, "failures": [], "structure_from_the_learned_potential": {"cubic_cell_side_angstrom": 10.945, "positions_angstrom": {"In": [[4.437, 5.369, 6.478], [8.245, 7.038, 1.558], [9.569, 8.274, 6.402], [10.471, 6.595, 3.945], [5.496, 7.641, 2.878], [0.9, 0.635, 10.693], [6.744, 2.271, 6.309], [7.588, 10.375, 7.948], [4.345, 3.02, 8.881], [10.778, 9.79, 2.361], [7.991, 2.484, 9.818], [9.989, 0.388, 5.457], [1.035, 2.875, 7.233], [9.935, 8.139, 9.691]], "O": [[3.164, 6.361, 7.983], [0.694, 7.931, 2.588], [7.847, 5.422, 0.374], [10.9, 4.576, 4.463], [7.597, 1.453, 8.011], [5.785, 2.394, 4.322], [9.417, 3.003, 0.453], [10.308, 2.393, 5.959], [0.307, 5.089, 7.292], [9.715, 10.193, 7.329], [1.085, 10.707, 6.008], [4.018, 9.717, 0.019], [5.981, 6.833, 6.675], [5.645, 9.272, 4.283], [6.367, 3.298, 1.594], [7.579, 7.626, 3.524], [8.635, 6.961, 8.24], [9.384, 3.844, 8.874], [1.256, 4.551, 0.249], [6.653, 8.559, 1.074], [0.777, 1.158, 8.592], [2.461, 3.723, 8.453], [5.728, 9.198, 8.226], [7.16, 0.844, 10.911], [4.9, 1.106, 9.125], [9.427, 8.686, 1.059], [1.634, 10.453, 1.439], [2.574, 5.372, 5.493], [6.305, 3.708, 9.543], [10.756, 0.594, 3.497], [0.533, 9.611, 9.888], [5.567, 6.642, 9.875], [3.596, 8.357, 2.588], [9.947, 5.841, 2.119], [2.658, 9.51, 8.278], [1.93, 5.753, 2.826], [3.084, 0.128, 3.857], [3.65, 3.612, 2.877], [10.008, 0.294, 0.807], [4.474, 10.817, 6.271], [7.46, 9.008, 6.242], [5.477, 5.823, 1.871], [2.268, 2.517, 5.283], [2.344, 7.036, 10.836], [1.195, 2.786, 2.525], [7.703, 4.753, 3.686], [8.041, 4.024, 6.271], [7.839, 0.581, 5.338], [5.025, 3.396, 6.881], [10.537, 6.419, 10.531], [9.116, 6.373, 5.657], [8.73, 2.462, 3.106], [0.281, 8.007, 7.78], [5.26, 5.722, 4.493], [7.751, 10.77, 2.557], [3.964, 4.276, 10.763], [8.243, 9.38, 9.677], [9.6, 9.284, 4.469], [4.948, 0.678, 1.843], [0.818, 7.557, 5.235], [2.655, 1.715, 0.039], [3.411, 8.133, 5.661]], "Sn": [[9.256, 5.194, 7.458], [0.9, 6.422, 1.164], [3.514, 10.267, 2.007], [1.926, 4.131, 4.035], [5.901, 4.99, 0.073], [9.2, 3.568, 4.649], [8.096, 10.179, 0.629], [7.614, 9.725, 4.259], [5.616, 4.216, 3.23], [2.63, 3.34, 1.106], [5.275, 8.776, 6.242], [1.586, 6.644, 6.832], [0.793, 10.173, 7.914]], "Zn": [[6.698, 7.241, 8.469], [10.194, 1.891, 1.971], [6.667, 1.488, 2.553], [2.748, 9.944, 5.468], [5.139, 0.686, 10.912], [1.533, 1.26, 3.862], [2.389, 7.468, 3.856], [4.153, 10.631, 8.239], [4.152, 1.449, 4.952], [8.337, 4.038, 1.779], [2.585, 5.425, 9.66], [10.26, 4.492, 10.489], [7.203, 6.228, 5.01], [5.242, 8.306, 10.678], [2.443, 8.759, 10.08]]}}, "structure_relaxed_by_dft": {"cubic_cell_side_angstrom": 10.923, "positions_angstrom": {"In": [[4.429, 5.358, 6.459], [8.219, 7.015, 1.54], [9.532, 8.258, 6.411], [10.411, 6.602, 3.933], [5.475, 7.63, 2.856], [0.888, 0.651, 10.685], [6.722, 2.256, 6.296], [7.553, 10.359, 7.978], [4.338, 3.02, 8.857], [10.744, 9.769, 2.36], [7.986, 2.477, 9.793], [9.961, 0.392, 5.456], [1.023, 2.883, 7.226], [9.932, 8.116, 9.684]], "O": [[3.175, 6.363, 7.971], [0.675, 7.908, 2.574], [7.838, 5.408, 0.345], [10.864, 4.575, 4.429], [7.608, 1.454, 7.98], [5.778, 2.4, 4.313], [9.418, 2.981, 0.438], [10.278, 2.402, 5.951], [0.308, 5.091, 7.266], [9.685, 10.184, 7.33], [1.078, 10.693, 6.0], [3.999, 9.716, 0.013], [5.976, 6.812, 6.665], [5.626, 9.234, 4.285], [6.357, 3.295, 1.57], [7.571, 7.612, 3.509], [8.624, 6.936, 8.237], [9.396, 3.803, 8.834], [1.269, 4.528, 0.254], [6.628, 8.545, 1.056], [0.769, 1.17, 8.584], [2.456, 3.722, 8.436], [5.707, 9.157, 8.254], [7.147, 0.822, 10.844], [4.907, 1.112, 9.09], [9.412, 8.65, 1.047], [1.618, 10.459, 1.461], [2.561, 5.346, 5.494], [6.306, 3.706, 9.492], [10.721, 0.59, 3.503], [0.538, 9.602, 9.883], [5.541, 6.614, 9.852], [3.576, 8.354, 2.591], [9.917, 5.807, 2.105], [2.645, 9.484, 8.248], [1.943, 5.741, 2.816], [3.091, 0.131, 3.86], [3.647, 3.6, 2.88], [9.971, 0.286, 0.805], [4.497, 10.797, 6.268], [7.434, 9.008, 6.252], [5.466, 5.814, 1.857], [2.26, 2.506, 5.275], [2.351, 7.024, 10.828], [1.191, 2.772, 2.519], [7.685, 4.757, 3.664], [8.003, 4.021, 6.253], [7.816, 0.594, 5.299], [5.003, 3.377, 6.848], [10.538, 6.389, 10.495], [9.089, 6.361, 5.652], [8.691, 2.451, 3.092], [0.279, 7.998, 7.771], [5.235, 5.726, 4.475], [7.731, 10.731, 2.548], [3.966, 4.254, 10.746], [8.235, 9.341, 9.661], [9.577, 9.253, 4.467], [4.953, 0.683, 1.85], [0.814, 7.54, 5.22], [2.673, 1.687, 0.052], [3.396, 8.107, 5.669]], "Sn": [[9.236, 5.173, 7.443], [0.901, 6.398, 1.163], [3.506, 10.262, 2.002], [1.911, 4.123, 4.028], [5.893, 4.969, 0.066], [9.169, 3.563, 4.633], [8.074, 10.148, 0.627], [7.59, 9.7, 4.256], [5.61, 4.213, 3.217], [2.64, 3.322, 1.109], [5.259, 8.752, 6.251], [1.594, 6.647, 6.82], [0.783, 10.162, 7.906]], "Zn": [[6.695, 7.202, 8.464], [10.175, 1.888, 1.978], [6.674, 1.493, 2.572], [2.747, 9.933, 5.462], [5.123, 0.708, 10.891], [1.528, 1.241, 3.855], [2.379, 7.456, 3.851], [4.136, 10.61, 8.239], [4.129, 1.48, 4.957], [8.356, 4.043, 1.76], [2.596, 5.422, 9.641], [10.284, 4.456, 10.442], [7.177, 6.221, 5.006], [5.236, 8.316, 10.6], [2.434, 8.744, 10.066]]}}, "run_times": ["r²SCAN response to a field in our DFT code, 4 runs (97 to 104 atoms): 27 to 33 s each on one H100."]}